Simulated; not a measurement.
{"formula": "Ca6Ga2NF", "space_group": "Fm-3m", "property": "Bader charges", "method": {"name": "r²SCAN, with Bader's analysis of the density", "program": "our DFT code", "known_error": "In our tests on over 100 crystals, our DFT code's and VASP's mean charges of an element differed by 0.01 e in the median, and by about 0.3 e at most, in perchlorates, where our DFT code's match a calculation with all the electrons."}, "notes": ["A Bader charge is not an oxidation state: in a salt it's usually smaller, and in an alloy it also counts how the atoms share the space.", "Our own script averages the atoms' charges, and gives any maximum of the density on a bond between two like atoms of a non-metal or metalloid to those atoms.", "Electrons between the atoms, as in an electride, count as an atom's unless the density has a maximum there.", "The remaining notes are on the crystal's structure and ground state.", "r²SCAN can give a metal moments that are too large, or that the real one lacks, and can choose the wrong order."], "caution": "The crystal's structure or ground state is in some doubt; see the notes after the results.", "structure": {"cell": {"a": 9.7}, "sites": [["Ca", "24e", 0.2415, 0, 0], ["Ga", "8c", 0.25, 0.25, 0.25], ["N", "4a", 0, 0, 0], ["F", "4b", 0.5, 0.5, 0.5]], "relaxed_in": "r²SCAN", "starting_structure": "a calculated one from the Alexandria database"}, "values": {"mean_charges_e": {"Ca": 1.31, "Ga": -2.44, "N": -2.04, "F": -0.94}, "mean_basin_volumes_Å3": {"Ca": 15.4, "Ga": 51.4, "N": 18.2, "F": 14.6}}, "ground_state": {"method": "r²SCAN", "program": "our DFT code", "energy_above_hull_meV_per_atom": 10, "magnetic_order": "ferromagnetic", "kind_of_order_is_decided_in_this_method": false}, "notes_on_the_results": {"notes": ["The remaining notes are on the crystal's structure and ground state.", "The magnetic order is undecided, since a rougher run with opposed spins, which are slight within the atomic spheres, ended near or below parallel spins and wasn't followed up."]}, "run_times": {"this_property": ["Our DFT code, r²SCAN single point with Bader charges (10 atoms, 7×7×7 k-mesh, spin-polarised): 27 s on 4 vCPUs (AMD EPYC)."]}}